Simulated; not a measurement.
{"material": "amorphous SiO₂/largely crystalline HfO₂ with an oxide layer of 75% Pm and 25% Sn", "family": "dipole layers between amorphous silica and largely crystalline hafnia", "design": {"dopant": "Sn", "codopant": "Pm", "share": 75}, "added_cations_1e14_per_cm2": {"Pm": 5.44, "Sn": 1.81}, "method": "Learned potentials made this structure. NEP89 quenched the two films, and PET-MAD relaxed them, and then, with every mass set to 25 u, melted the middle of the stack at 5000 K, held it at 3200 K for 4.5 ps, cooled it to 1400 K in 9 ps and then to 100 K, and relaxed it. r²SCAN in our DFT code at 500 eV (PAW, Γ point, dipole correction) then relaxed it for up to 12 steps, towards 0.12 eV/Å. Atoms tagged 0 stayed where the potentials put them, and those tagged 2 moved as one body. The undoped stacks' and crystalline oxides' values were calculated beforehand in our DFT code, with the same PAW files. A threshold shift is the vacuum step of a blank, which is the same stack with a layer of HfO₂, less this stack's. The learned potential is poor for open 4f shells, so it melted La in place of Pm, and only the DFT relaxation tells the two apart. There Pm is trivalent, with its 4f electrons held in the core, so their levels are left out of the gap.", "check_against_measurements": "This method missed its check: for six elements, differences between mean shifts were 0.32 V off, where 0.25 was allowed and predicting no change gives 0.44. That supports a large change's direction, and not its size. The other quantities are unchecked. No measured shift was compared for Pm. No measured shift was compared for Sn.", "limits": "There is no silicon channel, gate metal or fixed charge, and the layer was put at the interface by hand. The potentials have no explicit long-range electrostatics. PET-MAD's energies favour large dipoles more than r²SCAN's do, so it probably exaggerates differences between layers. The slab's free faces can set its gap. The melt's height is fixed by an assumed volume for each oxide, which the added thickness mostly repeats.", "note": "This is one small glass. Its step scatters from glass to glass by 0.6 to 1.2 V, depending on the layer, so only the mean of many is a prediction. A state's shares are as our DFT code divides it among the atoms, and another division would give other shares.", "caution": "Some of these results are doubtful; see the notes after them.", "zero_of_the_shifts": "The blank only adds HfO₂ to HfO₂, which should shift nothing, yet its vacuum step lies 0.26 ± 0.05 V from that of the stack with no layer, for an unknown cause. So the zero of these shifts is unsure by about that much, and those from the blank were mostly more negative than the measured ones.", "threshold_shift_of_all_cells_V": {"mean": -0.425, "standard_error": 0.08, "cells": 123, "mean_from_the_stack_with_no_layer": -0.168}, "r2SCAN": {"vacuum_step_hafnia_less_silica_eV": -1.622, "slab_gap_eV": 3.58, "highest_filled_state_shares": {"Si": 0.01, "O": 0.95, "Hf": 0.02, "Pm": 0.01, "Sn": 0.0}, "lowest_empty_state_shares": {"Si": 0.03, "O": 0.55, "Hf": 0.1, "Pm": 0.03, "Sn": 0.29}, "threshold_shift_V": -0.157, "largest_force_left_eV_per_angstrom": 0.235, "dopants": {"Pm": {"effective_coordination_number": 5.98, "oxygen_bond_angstrom": 2.407, "share_of_its_oxygens_on_Si": 0.35, "share_of_its_oxygens_on_Hf": 0.77}, "Sn": {"effective_coordination_number": 5.25, "oxygen_bond_angstrom": 2.059, "share_of_its_oxygens_on_Si": 0.27, "share_of_its_oxygens_on_Hf": 0.73}}, "Si_O_Si_bridges": 42, "oxygens_on_one_Si": 12, "O_O_bonds": 0}, "structure_from_the_learned_potentials": {"cell_angstrom": [10.5, 10.5, 29.0], "elements": "Si O O Si O O O O O O O O O O Si O O O O Si O Si O Si O O O Si O O Si O Si Si O O O O O Si O O Si Si Si Si Si O O O O O O Si Si O O O Si Si Si Si O O O O O O Si Si O O O O O Hf O O Hf Hf O O O Hf Hf O Hf O Hf O O Hf O O O O O O O O O O Hf Hf O Hf O Hf Hf Hf O O Hf O O O O O O O O Hf O O O O O O Hf O O Hf O Hf Hf O Hf O Hf Hf Hf O O O O O O O O O Pm O Sn Sn O Pm O O O Pm O Pm Pm O Pm", "tags": "011000001100101101111111010100100110011011101011111001101100001100000110122221121212221222111222221221211121111121112211121121211222111122212122111111111111111111111", "positions_angstrom": [[5.218, 5.362, 7.835], [3.478, 6.042, 11.614], [8.997, 3.36, 9.132], [4.324, 3.213, 5.946], [1.137, 1.319, 5.761], [6.629, 0.207, 5.964], [0.399, 10.289, 7.916], [4.559, 6.758, 7.276], [3.107, 4.068, 9.726], [2.696, 1.266, 12.151], [2.836, 3.386, 5.304], [2.194, 7.564, 6.492], [0.833, 8.573, 9.966], [7.838, 1.337, 8.081], [1.733, 3.452, 9.144], [9.117, 5.855, 9.987], [4.456, 1.588, 6.074], [8.826, 9.041, 9.513], [0.422, 7.789, 12.556], [10.227, 0.604, 13.218], [5.454, 5.478, 9.431], [4.705, 9.592, 9.196], [4.225, 10.379, 10.508], [5.939, 4.231, 10.345], [0.028, 6.51, 5.343], [10.428, 10.254, 11.816], [10.154, 7.907, 7.497], [0.835, 8.963, 11.537], [5.563, 3.87, 5.07], [4.366, 4.037, 7.368], [1.559, 2.363, 11.829], [4.326, 9.26, 6.123], [7.028, 4.199, 5.771], [9.673, 4.786, 8.912], [8.904, 5.744, 12.771], [3.38, 8.829, 8.488], [7.637, 2.713, 5.98], [6.069, 8.752, 9.562], [6.331, 0.114, 14.865], [1.472, 2.885, 6.04], [4.862, 3.767, 11.488], [4.512, 10.194, 13.142], [1.801, 5.263, 15.614], [0.607, 7.782, 6.173], [3.38, 4.503, 11.28], [0.201, 0.11, 6.294], [7.471, 8.775, 10.425], [7.506, 7.337, 11.228], [0.299, 2.085, 12.793], [7.725, 3.1, 14.883], [0.549, 10.286, 14.336], [1.792, 2.91, 7.632], [9.182, 0.542, 5.983], [8.224, 5.895, 11.322], [7.814, 2.277, 9.399], [9.522, 5.233, 7.393], [6.364, 3.067, 9.333], [1.246, 2.318, 10.225], [10.381, 8.952, 8.729], [7.81, 1.194, 6.479], [5.103, 0.162, 6.516], [3.623, 8.076, 7.062], [0.743, 4.714, 9.221], [7.912, 1.716, 10.884], [5.194, 0.178, 8.124], [0.514, 9.245, 5.459], [6.644, 5.122, 7.066], [0.252, 3.848, 5.567], [9.777, 5.136, 5.806], [3.493, 10.408, 11.93], [2.228, 3.796, 12.191], [8.309, 4.967, 5.084], [1.787, 1.494, 18.731], [5.551, 8.384, 22.106], [5.552, 5.665, 21.921], [2.054, 6.919, 23.503], [2.053, 5.666, 21.921], [0.29, 4.287, 20.328], [9.275, 5.448, 19.66], [5.549, 1.664, 23.495], [8.918, 7.311, 18.542], [3.799, 0.371, 23.859], [5.378, 0.968, 18.838], [7.3, 9.501, 22.392], [0.301, 4.256, 22.409], [2.048, 3.139, 22.113], [4.328, 9.977, 15.364], [7.298, 2.811, 23.929], [9.048, 1.664, 23.497], [9.051, 3.142, 22.116], [0.122, 1.454, 16.548], [5.536, 9.435, 19.001], [8.982, 1.019, 18.772], [7.3, 8.065, 23.925], [2.044, 0.415, 21.908], [9.055, 5.67, 21.927], [9.048, 0.417, 21.908], [2.053, 8.386, 22.105], [9.478, 4.267, 18.093], [0.299, 2.81, 23.93], [5.549, 0.413, 21.907], [7.257, 9.719, 20.204], [3.801, 4.254, 22.402], [1.999, 10.32, 19.668], [0.606, 6.631, 19.429], [5.426, 5.652, 19.754], [3.802, 8.067, 23.924], [2.174, 5.317, 19.805], [6.671, 4.035, 16.314], [0.536, 3.022, 17.751], [5.059, 3.184, 15.767], [3.915, 4.306, 20.36], [5.552, 6.917, 23.504], [1.788, 6.36, 16.858], [3.574, 6.572, 19.171], [3.082, 0.862, 16.096], [7.298, 0.369, 23.864], [3.804, 5.622, 23.876], [6.003, 7.395, 18.964], [2.191, 4.023, 18.32], [9.757, 6.865, 16.07], [3.802, 9.502, 22.388], [7.35, 4.621, 20.188], [6.793, 6.172, 16.301], [7.302, 5.622, 23.882], [4.768, 9.153, 17.134], [9.052, 8.388, 22.114], [0.223, 9.524, 20.178], [8.94, 9.631, 19.11], [5.551, 3.138, 22.11], [0.309, 5.623, 23.885], [2.048, 1.664, 23.496], [3.802, 9.546, 20.156], [7.981, 7.676, 16.682], [9.82, 6.944, 13.993], [7.396, 9.43, 17.585], [0.303, 9.504, 22.39], [0.296, 0.369, 23.865], [9.054, 6.921, 23.51], [0.472, 7.581, 17.688], [7.301, 4.256, 22.407], [2.623, 8.852, 15.273], [3.799, 2.811, 23.925], [0.306, 8.067, 23.923], [8.708, 0.747, 13.708], [3.349, 5.477, 15.149], [5.353, 4.69, 18.016], [8.187, 8.201, 14.548], [1.167, 3.856, 16.015], [1.01, 5.927, 14.34], [8.286, 0.989, 16.236], [7.181, 4.648, 11.311], [1.302, 10.339, 16.197], [6.639, 9.084, 13.577], [5.163, 8.047, 14.462], [7.169, 2.0, 19.787], [1.807, 9.202, 17.93], [7.184, 9.718, 11.772], [2.418, 9.169, 11.917], [7.018, 2.123, 12.954], [9.919, 9.304, 17.088], [3.002, 7.192, 13.466], [3.999, 2.567, 17.671], [7.193, 2.608, 17.571], [4.342, 6.791, 16.917]]}, "structure_after_r2SCAN": {"cell_angstrom": [10.5, 10.5, 29.0], "elements": "Si O O Si O O O O O O O O O O Si O O O O Si O Si O Si O O O Si O O Si O Si Si O O O O O Si O O Si Si Si Si Si O O O O O O Si Si O O O Si Si Si Si O O O O O O Si Si O O O O O Hf O O Hf Hf O O O Hf Hf O Hf O Hf O O Hf O O O O O O O O O O Hf Hf O Hf O Hf Hf Hf O O Hf O O O O O O O O Hf O O O O O O Hf O O Hf O Hf Hf O Hf O Hf Hf Hf O O O O O O O O O Pm O Sn Sn O Pm O O O Pm O Pm Pm O Pm", "tags": "011000001100101101111111010100100110011011101011111001101100001100000110122221121212221222111222221221211121111121112211121121211222111122212122111111111111111111111", "positions_angstrom": [[5.218, 5.362, 7.835], [3.386, 5.954, 11.372], [9.034, 3.344, 9.147], [4.324, 3.213, 5.946], [1.137, 1.319, 5.761], [6.629, 0.207, 5.964], [0.399, 10.289, 7.916], [4.559, 6.758, 7.276], [3.114, 3.886, 9.685], [2.645, 1.175, 12.023], [2.836, 3.386, 5.304], [2.194, 7.564, 6.492], [0.94, 8.439, 9.834], [7.838, 1.337, 8.081], [1.687, 3.413, 9.139], [9.051, 5.9, 9.885], [4.456, 1.588, 6.074], [8.865, 9.051, 9.492], [0.77, 7.666, 12.432], [10.389, 0.379, 13.016], [5.438, 5.485, 9.427], [4.745, 9.563, 9.172], [4.381, 10.437, 10.458], [5.958, 4.263, 10.369], [0.028, 6.51, 5.343], [10.736, 10.105, 11.627], [10.154, 7.907, 7.497], [1.154, 8.817, 11.385], [5.563, 3.87, 5.07], [4.366, 4.037, 7.368], [1.517, 2.286, 11.754], [4.326, 9.26, 6.123], [7.028, 4.199, 5.771], [9.68, 4.781, 8.905], [9.195, 5.623, 12.613], [3.38, 8.829, 8.488], [7.637, 2.713, 5.98], [6.108, 8.669, 9.502], [6.763, -0.139, 14.719], [1.472, 2.885, 6.04], [4.865, 3.747, 11.465], [4.706, 10.492, 13.069], [2.476, 5.064, 15.235], [0.607, 7.782, 6.173], [3.362, 4.391, 11.208], [0.201, 0.11, 6.294], [7.502, 8.795, 10.372], [7.712, 7.442, 11.37], [0.258, 1.935, 12.701], [8.488, 2.562, 14.565], [0.698, 10.228, 14.241], [1.792, 2.91, 7.632], [9.182, 0.542, 5.983], [8.307, 5.906, 11.305], [7.821, 2.286, 9.408], [9.522, 5.233, 7.393], [6.416, 3.135, 9.329], [1.137, 2.276, 10.172], [10.381, 8.952, 8.729], [7.81, 1.194, 6.479], [5.103, 0.162, 6.516], [3.623, 8.076, 7.062], [0.748, 4.72, 9.246], [7.872, 1.731, 10.894], [5.194, 0.178, 8.124], [0.514, 9.245, 5.459], [6.644, 5.122, 7.066], [0.252, 3.848, 5.567], [9.777, 5.136, 5.806], [3.651, 10.458, 11.876], [2.211, 3.698, 12.137], [8.309, 4.967, 5.084], [2.67, 1.285, 18.355], [6.44, 7.938, 21.549], [6.442, 5.219, 21.364], [2.944, 6.473, 22.946], [2.943, 5.22, 21.364], [1.2, 3.85, 19.684], [10.136, 5.117, 19.181], [6.438, 1.218, 22.938], [9.739, 7.061, 18.319], [4.688, -0.075, 23.302], [5.939, 0.512, 18.298], [8.189, 9.056, 21.835], [1.191, 3.811, 21.852], [2.938, 2.693, 21.556], [4.821, 9.68, 15.022], [8.187, 2.365, 23.372], [9.937, 1.218, 22.94], [9.94, 2.696, 21.559], [0.756, 1.281, 16.377], [6.288, 9.021, 18.442], [9.562, 0.808, 18.457], [8.189, 7.62, 23.368], [2.934, -0.031, 21.351], [9.944, 5.224, 21.37], [9.937, -0.029, 21.351], [2.942, 7.94, 21.548], [10.204, 4.046, 17.566], [1.188, 2.364, 23.374], [6.438, -0.033, 21.35], [7.989, 9.292, 19.714], [4.69, 3.808, 21.845], [2.906, 10.058, 19.178], [1.468, 6.281, 19.017], [6.329, 5.242, 19.188], [4.692, 7.621, 23.367], [3.103, 5.031, 19.235], [7.454, 3.661, 15.815], [1.356, 2.855, 17.433], [5.855, 2.903, 15.047], [4.82, 3.924, 19.804], [6.441, 6.472, 22.947], [2.581, 6.143, 16.507], [4.559, 6.273, 18.7], [3.699, 0.643, 15.826], [8.187, -0.077, 23.307], [4.694, 5.176, 23.319], [7.035, 6.915, 18.181], [3.172, 3.768, 17.742], [10.413, 6.668, 15.89], [4.691, 9.056, 21.831], [8.175, 4.155, 19.654], [7.526, 5.777, 15.741], [8.191, 5.177, 23.325], [5.416, 8.59, 16.669], [9.941, 7.942, 21.557], [1.123, 9.219, 19.672], [9.771, 9.44, 18.792], [6.441, 2.692, 21.553], [1.198, 5.177, 23.328], [2.937, 1.218, 22.939], [4.638, 9.098, 19.673], [8.553, 7.274, 16.589], [10.309, 6.669, 13.823], [8.115, 9.188, 17.171], [1.192, 9.058, 21.833], [1.186, -0.077, 23.308], [9.943, 6.475, 22.953], [1.246, 7.37, 17.354], [8.19, 3.81, 21.85], [2.976, 8.754, 14.821], [4.688, 2.366, 23.368], [1.195, 7.621, 23.366], [8.847, 0.154, 13.43], [3.988, 5.288, 14.653], [6.086, 4.327, 17.444], [8.753, 7.956, 14.449], [1.847, 3.654, 15.629], [1.598, 5.798, 14.066], [8.979, 0.644, 15.943], [7.141, 4.796, 11.341], [1.865, 10.179, 15.88], [7.355, 8.89, 13.42], [5.604, 7.936, 13.918], [7.665, 1.575, 19.316], [2.614, 8.973, 17.487], [7.148, 9.773, 11.643], [2.733, 9.072, 11.792], [7.037, 1.674, 13.009], [10.685, 9.161, 16.875], [3.424, 7.11, 13.187], [4.813, 2.239, 17.102], [7.645, 2.183, 17.144], [5.167, 6.306, 16.371]]}, "notes_on_the_results": {"known_limit": "Where our DFT code holds a lanthanide's 4f shell in the core, it uses pslibrary's PAW files with an added f projector. That projector was set by agreement with VASP, so a repeat in VASP isn't wholly independent. "}, "run_times": ["melt and quench of 2 cells with the learned potential PET-MAD, 64 runs (165 atoms): 2,199 to 6,314 s each on 4 vCPUs (AMD EPYC, Intel Xeon).", "r²SCAN relaxation in our DFT code, 126 runs (165 atoms): 157 to 1,215 s each on 16 vCPUs (AMD EPYC, Intel Xeon).", "HSE06 single point in our DFT code, 4 runs (165 atoms): 413 to 1,012 s each on 16 vCPUs (AMD EPYC, Intel Xeon)."]}